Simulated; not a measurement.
{"material": "amorphous SiO₂/largely crystalline HfO₂ with an oxide layer of 75% C and 25% Al", "family": "dipole layers between amorphous silica and largely crystalline hafnia", "design": {"dopant": "C", "codopant": "Al", "share": 25}, "added_cations_1e14_per_cm2": {"Al": 1.81, "C": 5.44}, "method": "Learned potentials made this structure. NEP89 quenched the two films, and PET-MAD relaxed them, and then, with every mass set to 25 u, melted the middle of the stack at 5000 K, held it at 3200 K for 4.5 ps, cooled it to 1400 K in 9 ps and then to 100 K, and relaxed it. r²SCAN at 500 eV (PAW, Γ point, dipole correction) then relaxed it for up to 12 steps, towards 0.12 eV/Å. Atoms tagged 0 stayed where the potentials put them, and those tagged 2 moved as one body. The undoped stacks' and crystalline oxides' values were calculated beforehand in the DFT code, with the same PAW files. A threshold shift is the vacuum step of a blank, which is the same stack with a layer of HfO₂, less this stack's. In trials with C alone, no chain of bonds joined the silica to the hafnia in 12 of 16 cells. The shift of such a cell is that of two separate faces with the oxide between them, and not of a bonded gate stack. About half of the carbon was free CO₂.", "check_against_measurements": "This method missed its check: for six elements, differences between mean shifts were 0.32 V off, where 0.25 was allowed and predicting no change gives 0.44. That supports a large change's direction, and not its size. The other quantities are unchecked. Measured with Al alone, in other stacks: +40 mV for each 10¹⁴/cm² (Suarez-Segovia et al., IEEE Electron Device Letters), and +0.12 V for 0.56 nm of its oxide (Zheng et al., IEEE Transactions on Electron Devices, 2022). No measured shift was compared for C.", "limits": "There is no silicon channel, gate metal or fixed charge, and the layer was put at the interface by hand. The potentials have no explicit long-range electrostatics. PET-MAD's energies favour large dipoles more than r²SCAN's do, so it probably exaggerates differences between layers. The slab's free faces can set its gap. The melt's height is fixed by an assumed volume for each oxide, which the added thickness mostly repeats.", "note": "This is one small glass. Its step scatters from glass to glass by 0.6 to 1.2 V, depending on the layer, so only the mean of many is a prediction. A state's shares are as the DFT code divides it among the atoms, and another division would give other shares.", "zero_of_the_shifts": "The blank only adds HfO₂ to HfO₂, which should shift nothing, yet its vacuum step lies 0.26 ± 0.05 V from that of the stack with no layer, for an unknown cause. So the zero of these shifts is unsure by about that much, and those from the blank were mostly more negative than the measured ones.", "threshold_shift_of_all_cells_V": {"mean": -0.354, "standard_error": 0.119, "cells": 121, "mean_from_the_stack_with_no_layer": -0.088}, "r2SCAN": {"vacuum_step_hafnia_less_silica_eV": -2.167, "slab_gap_eV": 3.835, "highest_filled_state_shares": {"O": 0.95, "Si": 0.04, "Hf": 0.0, "C": 0.0, "Al": 0.01}, "lowest_empty_state_shares": {"O": 0.4, "Si": 0.0, "Hf": 0.6, "C": 0.0, "Al": 0.0}, "threshold_shift_V": 0.607, "largest_force_left_eV_per_angstrom": 0.332, "dopants": {"Al": {"effective_coordination_number": 4.39, "oxygen_bond_angstrom": 1.818, "share_of_its_oxygens_on_Si": 0.44, "share_of_its_oxygens_on_Hf": 0.44}, "C": {"effective_coordination_number": 2.31, "oxygen_bond_angstrom": 1.202, "share_of_its_oxygens_on_Si": 0.14, "share_of_its_oxygens_on_Hf": 0.43}}, "Si_O_Si_bridges": 46, "oxygens_on_one_Si": 5, "O_O_bonds": 0}, "structure_from_the_learned_potentials": {"cell_angstrom": [10.5, 10.5, 30.0], "elements": "O O Si O O O O Si Si O O Si O O O Si O O Si Si Si O O Si O O O Si O O Si Si O O O O O Si Si O O O Si Si O O Si O O Si O O O O O O O O O Si O Si Si O O O O Si Si O O Si O Hf O Hf O Hf Hf O O Hf Hf O O O O Hf O O O O O O O Hf O Hf O Hf O Hf O O Hf O O Hf O O O Hf O Hf O O O O O Hf O O O Hf O O O O Hf Hf O Hf Hf Hf O O O Hf O O O O O Hf O O C Al O C O O O C C Al O O C O O O O O O C O", "tags": "01110100010100111001001000001100110001001010111011101010000110101111011111221112112122221122211211111212211122222222111112111212122112122221122211111111111111111111111", "positions_angstrom": [[2.293, 9.936, 7.247], [7.817, 0.344, 9.938], [5.221, 9.149, 13.874], [2.964, 5.631, 10.698], [10.026, 10.475, 7.452], [7.013, 6.298, 12.739], [7.614, 9.796, 6.144], [3.198, 8.731, 6.653], [0.568, 2.601, 8.72], [4.128, 1.747, 12.706], [9.346, 1.275, 5.355], [3.932, 0.406, 11.844], [1.461, 1.271, 8.728], [9.196, 4.045, 5.487], [6.002, 3.511, 12.424], [6.629, 5.922, 9.768], [6.211, 8.632, 12.729], [6.15, 9.936, 8.299], [1.002, 10.329, 8.147], [7.341, 3.622, 11.527], [3.392, 6.002, 7.529], [3.493, 7.612, 7.806], [8.597, 4.548, 12.011], [0.441, 7.893, 5.852], [5.853, 1.203, 6.337], [0.282, 7.858, 7.494], [1.754, 5.787, 7.596], [6.083, 5.442, 6.794], [8.047, 6.529, 10.274], [5.121, 0.286, 10.691], [0.398, 6.431, 8.304], [9.341, 2.633, 6.276], [6.762, 4.334, 10.151], [3.896, 3.214, 10.651], [2.081, 8.043, 5.581], [0.166, 2.857, 7.178], [4.703, 9.292, 6.171], [3.012, 4.312, 9.828], [6.062, 10.117, 6.683], [10.09, 9.16, 5.271], [3.574, 4.292, 13.108], [6.029, 2.026, 8.798], [0.555, 7.088, 11.565], [9.2, 10.286, 6.047], [0.889, 9.451, 9.479], [1.526, 3.724, 9.401], [1.01, 9.999, 10.992], [9.614, 5.577, 7.709], [10.186, 0.436, 11.298], [4.394, 3.26, 12.218], [9.711, 2.342, 9.579], [6.267, 6.156, 8.238], [6.138, 10.022, 15.098], [4.55, 5.86, 6.328], [2.434, 0.254, 11.258], [10.116, 6.56, 5.341], [7.469, 5.895, 6.021], [5.995, 3.833, 6.798], [8.076, 2.392, 7.256], [6.246, 0.535, 9.5], [4.02, 9.85, 13.118], [9.087, 5.544, 6.132], [8.984, 1.289, 10.58], [3.85, 4.76, 8.499], [1.022, 8.628, 11.814], [9.566, 7.07, 12.24], [5.553, 6.792, 10.646], [8.36, 6.142, 11.834], [6.465, 2.39, 7.28], [8.043, 2.168, 11.566], [0.437, 6.646, 9.93], [5.722, 7.13, 12.223], [6.308, 4.602, 21.012], [8.361, 0.594, 20.558], [4.651, 0.507, 22.719], [8.143, 1.768, 24.298], [7.746, 2.317, 19.733], [9.924, 8.542, 19.244], [9.662, 3.461, 19.357], [6.389, 2.92, 24.727], [2.872, 4.562, 21.046], [2.912, 3.246, 19.444], [9.889, 4.354, 23.196], [9.07, 10.445, 18.723], [4.65, 5.756, 22.714], [9.896, 0.478, 24.672], [1.139, 0.512, 22.715], [4.645, 7.016, 24.295], [2.909, 9.795, 21.004], [6.516, 10.294, 20.984], [9.898, 8.169, 24.725], [8.146, 8.484, 22.912], [4.647, 8.483, 22.907], [4.514, 7.197, 18.803], [10.078, 1.881, 20.612], [4.643, 1.769, 24.298], [4.931, 2.098, 19.39], [4.525, 5.993, 20.537], [6.252, 8.922, 17.108], [1.051, 5.911, 20.571], [9.54, 0.835, 15.522], [1.14, 1.769, 24.297], [4.307, 6.952, 12.943], [1.14, 3.236, 22.906], [1.142, 7.02, 24.292], [1.068, 7.279, 19.051], [1.595, 1.769, 18.749], [8.003, 6.227, 20.579], [6.399, 0.478, 24.67], [4.642, 3.23, 22.903], [2.892, 5.727, 24.657], [9.895, 9.606, 23.199], [8.138, 5.762, 22.715], [2.891, 4.35, 23.193], [8.14, 3.235, 22.908], [1.134, 5.76, 22.712], [6.493, 5.461, 15.532], [2.922, 1.871, 20.92], [9.904, 9.766, 21.051], [4.624, 0.5, 20.586], [7.915, 7.89, 19.077], [2.893, 8.166, 24.723], [1.153, 9.866, 19.149], [1.277, 0.716, 20.635], [4.736, 9.582, 19.195], [6.393, 5.727, 24.671], [4.996, 8.233, 15.318], [6.393, 8.168, 24.729], [0.142, 0.768, 17.651], [6.398, 9.602, 23.201], [8.151, 0.511, 22.717], [2.881, 8.414, 19.226], [6.308, 3.609, 19.278], [6.391, 4.353, 23.198], [9.822, 4.656, 21.082], [9.89, 2.92, 24.725], [2.893, 0.477, 24.666], [8.144, 7.016, 24.299], [2.892, 2.918, 24.723], [9.786, 5.074, 15.74], [9.79, 7.125, 20.741], [1.145, 8.486, 22.901], [9.889, 5.728, 24.667], [2.896, 9.602, 23.198], [8.217, 2.576, 14.76], [0.138, 9.0, 17.086], [8.879, 1.722, 15.141], [3.044, 5.81, 12.427], [8.062, 4.849, 19.045], [10.232, 6.097, 15.399], [1.389, 6.215, 12.602], [3.385, 3.049, 16.796], [6.19, 7.21, 20.647], [1.409, 9.256, 16.814], [6.473, 4.557, 16.237], [6.03, 8.24, 19.004], [1.602, 10.456, 16.367], [2.379, 8.509, 17.115], [5.822, 9.054, 15.966], [1.091, 4.357, 19.197], [6.439, 3.648, 16.97], [9.769, 2.523, 17.626], [0.164, 7.119, 15.092], [4.491, 4.573, 19.029], [1.81, 2.6, 15.156], [2.606, 2.818, 15.952], [2.842, 7.088, 20.788]]}, "structure_after_r2SCAN": {"cell_angstrom": [10.5, 10.5, 30.0], "elements": "O O Si O O O O Si Si O O Si O O O Si O O Si Si Si O O Si O O O Si O O Si Si O O O O O Si Si O O O Si Si O O Si O O Si O O O O O O O O O Si O Si Si O O O O Si Si O O Si O Hf O Hf O Hf Hf O O Hf Hf O O O O Hf O O O O O O O Hf O Hf O Hf O Hf O O Hf O O Hf O O O Hf O Hf O O O O O Hf O O O Hf O O O O Hf Hf O Hf Hf Hf O O O Hf O O O O O Hf O O C Al O C O O O C C Al O O C O O O O O O C O", "tags": "01110100010100111001001000001100110001001010111011101010000110101111011111221112112122221122211211111212211122222222111112111212122112122221122211111111111111111111111", "positions_angstrom": [[2.293, 9.936, 7.247], [7.75, 0.373, 9.985], [4.738, 8.877, 13.629], [2.976, 5.647, 10.69], [10.026, 10.475, 7.452], [7.069, 6.447, 12.737], [7.614, 9.796, 6.144], [3.198, 8.731, 6.653], [0.568, 2.601, 8.72], [4.113, 1.729, 12.688], [9.346, 1.275, 5.355], [3.806, 0.447, 11.747], [1.461, 1.271, 8.728], [9.196, 4.045, 5.487], [5.992, 3.53, 12.359], [6.66, 5.894, 9.746], [6.04, 8.738, 12.643], [6.15, 9.936, 8.299], [1.002, 10.329, 8.147], [7.361, 3.636, 11.511], [3.392, 6.002, 7.529], [3.493, 7.612, 7.806], [8.572, 4.598, 12.034], [0.441, 7.893, 5.852], [5.853, 1.203, 6.337], [0.282, 7.858, 7.494], [1.754, 5.787, 7.596], [6.083, 5.442, 6.794], [8.048, 6.555, 10.266], [5.02, 0.306, 10.624], [0.398, 6.431, 8.304], [9.341, 2.633, 6.276], [6.834, 4.313, 10.104], [3.866, 3.226, 10.658], [2.081, 8.043, 5.581], [0.166, 2.857, 7.178], [4.703, 9.292, 6.171], [2.997, 4.319, 9.819], [6.062, 10.117, 6.683], [10.09, 9.16, 5.271], [3.64, 4.355, 13.098], [6.029, 2.026, 8.798], [0.597, 7.132, 11.546], [9.2, 10.286, 6.047], [0.863, 9.451, 9.47], [1.512, 3.736, 9.408], [0.969, 10.04, 10.967], [9.614, 5.577, 7.709], [10.108, 0.39, 11.299], [4.392, 3.25, 12.208], [9.711, 2.327, 9.587], [6.267, 6.156, 8.238], [5.498, 10.052, 14.82], [4.55, 5.86, 6.328], [2.301, 0.454, 11.154], [10.116, 6.56, 5.341], [7.469, 5.895, 6.021], [5.995, 3.833, 6.798], [8.076, 2.392, 7.256], [6.197, 0.541, 9.494], [3.664, 9.733, 12.835], [9.087, 5.544, 6.132], [8.954, 1.289, 10.586], [3.85, 4.76, 8.499], [1.08, 8.665, 11.786], [9.607, 7.109, 12.216], [5.545, 6.707, 10.64], [8.393, 6.189, 11.823], [6.465, 2.39, 7.28], [8.084, 2.203, 11.606], [0.452, 6.649, 9.932], [5.787, 7.208, 12.145], [5.55, 5.24, 20.716], [7.586, 1.225, 20.238], [3.878, 1.176, 22.414], [7.37, 2.437, 23.993], [6.978, 2.947, 19.431], [9.164, 9.16, 18.954], [8.881, 4.085, 19.048], [5.616, 3.588, 24.422], [2.093, 5.21, 20.741], [2.133, 3.88, 19.135], [9.116, 5.023, 22.89], [8.293, 11.06, 18.418], [3.877, 6.425, 22.408], [9.123, 1.147, 24.367], [0.366, 1.181, 22.409], [3.872, 7.685, 23.99], [2.131, 10.448, 20.703], [5.744, 10.936, 20.699], [9.125, 8.838, 24.42], [7.373, 9.153, 22.607], [3.874, 9.152, 22.601], [3.701, 7.805, 18.531], [9.3, 2.511, 20.3], [3.87, 2.438, 23.993], [4.161, 2.724, 19.093], [3.739, 6.623, 20.24], [5.511, 9.304, 16.946], [0.284, 6.545, 20.265], [8.707, 1.343, 15.258], [0.367, 2.438, 23.992], [4.322, 7.109, 12.923], [0.366, 3.905, 22.6], [0.369, 7.688, 23.987], [0.306, 7.898, 18.744], [0.816, 2.401, 18.45], [7.254, 6.85, 20.27], [5.626, 1.147, 24.364], [3.869, 3.899, 22.598], [2.119, 6.396, 24.352], [9.122, 10.275, 22.893], [7.365, 6.431, 22.41], [2.118, 5.018, 22.888], [7.367, 3.904, 22.602], [0.361, 6.428, 22.407], [6.012, 5.854, 15.198], [2.145, 2.519, 20.619], [9.134, 10.411, 20.755], [3.855, 1.135, 20.276], [7.182, 8.49, 18.838], [2.12, 8.835, 24.418], [0.373, 10.502, 18.856], [0.503, 1.36, 20.33], [3.974, 10.19, 18.926], [5.62, 6.396, 24.366], [4.478, 8.219, 15.208], [5.62, 8.837, 24.423], [-0.635, 1.382, 17.344], [5.625, 10.271, 22.896], [7.378, 1.18, 22.411], [2.109, 9.052, 18.941], [5.534, 4.236, 18.985], [5.618, 5.022, 22.892], [9.021, 5.301, 20.765], [9.117, 3.589, 24.42], [2.12, 1.146, 24.36], [7.371, 7.685, 23.994], [2.119, 3.587, 24.418], [9.579, 5.91, 15.266], [9.047, 7.761, 20.463], [0.372, 9.155, 22.596], [9.116, 6.397, 24.362], [2.123, 10.271, 22.893], [7.446, 3.202, 14.679], [-0.591, 9.617, 16.779], [8.073, 2.29, 14.979], [3.064, 5.845, 12.402], [7.284, 5.474, 18.718], [10.219, 6.854, 15.021], [1.426, 6.268, 12.61], [2.372, 3.968, 16.647], [5.417, 7.83, 20.343], [0.666, 9.919, 16.517], [5.817, 5.002, 15.932], [5.245, 8.82, 18.725], [0.823, 11.114, 16.04], [1.665, 9.221, 16.852], [5.175, 9.223, 15.754], [0.306, 4.983, 18.909], [5.606, 4.13, 16.7], [8.997, 3.142, 17.309], [0.36, 7.793, 14.805], [3.729, 5.2, 18.747], [0.956, 3.34, 14.917], [1.659, 3.646, 15.772], [2.056, 7.736, 20.513]]}, "run_times": ["melt and quench of 2 cells with the learned potential PET-MAD, 64 runs (167 atoms): 2,160 to 5,905 s each on 4 vCPUs (AMD EPYC, Intel Xeon).", "r²SCAN relaxation, 125 runs (167 atoms): 148 to 845 s each on 16 vCPUs (AMD EPYC, Intel Xeon).", "HSE06 single point, 4 runs (167 atoms): 375 to 515 s each on 16 vCPUs (AMD EPYC)."]}